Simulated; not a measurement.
{"series": "CH4* → CH3* + H* on Rh(211)", "what_changes": "the layer that covers the face", "about": "These values are gathered from the members' own records, and the series may have further members that aren't given here. A pair of members is compared in the methods that have both. The methods disagree on it if two put it in opposite orders, each by more than any stated margin, and it's otherwise too close to tell if one is within that margin. Signs are counted likewise. A percentage is null where the mean size is within the margin. Agreement between methods doesn't show that they're right.", "quantities": [{"quantity": "the top above the free molecule, in eV", "methods_and_checks": ["Plane-wave PAW DFT. rev-vdW-DF2 made the structures and vibrations, from starts that learned potentials proposed, and r²SCAN+rVV10, optB88-vdW and RPBE are single points on those structures. optB88-vdW is close kin to rev-vdW-DF2, so their agreement shows little. RPBE has no dispersion, so it binds large fragments too weakly, to the slab and to each other. A star marks what is adsorbed. Energies are electronic, with no zero-point energy unless they say so. PET-MAD ran with D3 dispersion. A covered cell keeps its whole layer, and no barrier to getting through that is counted. Against 15 barriers of small molecules on Ru, Rh, Ir and NiAl, derived from measurements (three are those of functionals that match molecular beams, one of them RPBE), the mean absolute error was 0.41 eV (46% of the mean size) in rev-vdW-DF2, 0.50 (55%) in r²SCAN+rVV10, 0.35 (39%) in optB88-vdW and 0.16 (18%) in RPBE. On average rev-vdW-DF2 put the 7 from the gas 0.56 eV (77%) too low, the 5 splittings on the surface 0.29 eV (31%) too low and the 3 recombinations 0.28 eV (22%) too high. In rev-vdW-DF2, 29 differences between them of over 0.2 eV (0.87 on average) were 58% off, and 86% had the right sign. So rev-vdW-DF2 missed our pass mark (0.2 eV and 25%, with differences under 50% off and 85% right in sign). RPBE met it. Trends between faces are barely tested. No measured case had a halogen, a precursor or a large ligand, or was on Mo or a silicide. That check is of clean faces. Among spectators only two values were checked, water's binding among O on Ru and CO's barrier to burning among O on Rh (with 0.44 of a layer, against the measured 0.5), and the mean absolute error was 0.18 eV (20% of the mean size) in rev-vdW-DF2, 0.33 (37%) in r²SCAN+rVV10, 0.18 (21%) in optB88-vdW and 0.27 (30%) in RPBE. These are too few for a pass."], "members": [{"member": "none", "rev-vdW-DF2": 0.22, "r²SCAN+rVV10": 0.11, "optB88-vdW": 0.27, "RPBE": 0.7}, {"member": "CH3*, 8 in the cell, or 7.5 a nm²", "rev-vdW-DF2": 1.2, "r²SCAN+rVV10": 1.09, "optB88-vdW": 1.23, "RPBE": 2.13}], "agreement": {"margin": 0.05, "all methods but RPBE": {"on_each_member's_sign": {"agree": 2, "disagree": 0}, "on_each_pair's_order": {"agree": 1, "disagree": 0}}, "all methods": {"on_each_member's_sign": {"agree": 2, "disagree": 0}, "on_each_pair's_order": {"agree": 1, "disagree": 0}}, "r²SCAN+rVV10 against rev-vdW-DF2": {"on_each_member's_sign": {"agree": 2, "disagree": 0}, "on_each_pair's_order": {"agree": 1, "disagree": 0}, "mean_difference": -0.11, "mean_absolute_difference_as_percent_of_the_mean_size": 15.5, "mean_absolute_difference_in_changes_between_members_as_percent_of_their_mean_size": 0.0}, "optB88-vdW against rev-vdW-DF2": {"on_each_member's_sign": {"agree": 2, "disagree": 0}, "on_each_pair's_order": {"agree": 1, "disagree": 0}, "mean_difference": 0.04, "mean_absolute_difference_as_percent_of_the_mean_size": 5.6, "mean_absolute_difference_in_changes_between_members_as_percent_of_their_mean_size": 2.0}, "RPBE against rev-vdW-DF2": {"on_each_member's_sign": {"agree": 2, "disagree": 0}, "on_each_pair's_order": {"agree": 1, "disagree": 0}, "mean_difference": 0.705, "mean_absolute_difference_as_percent_of_the_mean_size": 99.3, "mean_absolute_difference_in_changes_between_members_as_percent_of_their_mean_size": 45.9}}}]}